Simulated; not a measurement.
{"formula": "Sc2Ru4Ga3", "space_group": "C2/m", "property": "Bader charges", "method": {"name": "r²SCAN, with Bader's analysis of the density", "program": "our DFT code", "known_error": "In our tests on over 100 crystals, our DFT code's and VASP's mean charges of an element differed by 0.01 e in the median, and by about 0.3 e at most, in perchlorates, where our DFT code's match a calculation with all the electrons."}, "notes": ["Sites are numbered by element in the order of the structure's list, and are given only where an element's atoms differ by 0.05 e or more.", "A Bader charge is not an oxidation state: in a salt it's usually smaller, and in an alloy it also counts how the atoms share the space.", "Our own script averages the atoms' charges, and gives any maximum of the density on a bond between two like atoms of a non-metal or metalloid to those atoms.", "Electrons between the atoms, as in an electride, count as an atom's unless the density has a maximum there."], "values": {"mean_charges_e": {"Sc": 1.53, "Ru": -0.86, "Ga": 0.13}, "charges_of_unlike_sites_e": {"Ru1": -0.82, "Ru2": -0.9, "Ga1": 0.19, "Ga2": 0.11}, "mean_basin_volumes_Å3": {"Sc": 9.7, "Ru": 18.9, "Ga": 13.7}}, "structure": {"cell": {"a": 7.904, "b": 4.331, "c": 8.019, "beta": 97.45}, "sites": [["Sc", "4i", 0.3093, 0, 0.7764], ["Ru", "4i", 0.0405, 0, 0.3571], ["Ru", "4i", 0.3494, 0, 0.1066], ["Ga", "2a", 0, 0, 0], ["Ga", "4i", 0.3584, 0, 0.4163]], "relaxed_in": "r²SCAN", "starting_structure": "a calculated one from the Alexandria database"}, "ground_state": {"method": "r²SCAN", "program": "our DFT code", "energy_above_hull_meV_per_atom": 43, "magnetic_order": "none"}, "run_times": {"this_property": ["Our DFT code, r²SCAN single point with Bader charges (9 atoms, 675 k-points): 19 s on 16 vCPUs (AMD EPYC)."]}}